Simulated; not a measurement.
{"property": "core-level binding energies and their shifts (XPS)", "surface": "bare Pt(111)", "species": "What this step leaves on the surface.", "step": "Dissociative adsorption, on bare Pt(111): H₂ dissociates at a bond to H", "equation": "H₂ → H* + H*", "notation": "A star marks what is bound to the surface.", "molecules": ["H₂, hydrogen"], "structure_from": "r²SCAN+rVV10 in our DFT code relaxed it, after a search with a learned potential. In that functional the step's energy is -1.14 eV, where a negative one is downhill. That doesn't show that the step occurs, and the product may have lower forms.", "series": ["Core levels after a step on several surfaces: H₂ dissociates at a bond to H, changing the surface", "Core levels after a step on bare Pt(111): HY dissociates at a bond to H, changing the molecule HY"], "slab": "The slab was cut from the bulk crystal, with 4 atomic layers. The lowest 2 are held at the bulk's places. Here its cell has 64 Pt and 2 H in all, on 1.07 nm², which makes 0.94 of the added species per nm².", "definition": "A binding energy is the energy that takes one electron out of that atom's core shell, with the other electrons relaxed and the nuclei held, as in the main line of an X-ray photoelectron spectrum (XPS). It counts from the Fermi level. For a shift from a gas, the clean face's work function is added. A shift is this line less the other, so that a positive one is a higher binding energy. Its initial-state part is the change in the depth of the shell's Kohn–Sham level without a hole, and its final-state part is the rest, which is negative where the hole is better screened. Satellites, multiplets and vibrations are left out.", "method": "Plane-wave PAW DFT in VASP 6.6.1, in r²SCAN, RPBE and PBEsol, all on that one structure, with a cutoff of 450 eV, real-space projectors, Gaussian smearing of 0.15 eV, a Γ-centred 3×3 mesh, and the Coulomb kernel cut off across the vacuum. The PAW files are Pt and H. Each energy is the difference of two self-consistent total energies, with and without the hole (ΔSCF). The hole is spherical and has no spin, and the rest of the core is frozen. The runs have no spin. The electron goes to the Fermi level. Our own classical correction, for a charge and its mirror image with the calculated dipole, takes out the repulsion of the hole's periodic images. Charges are Bader's, from critic2, and count the hole's own. They're only a rough guide to a shift, since a hole makes its atom's basin swell, and the border between two atoms of one element moves easily. So a species' gain of Bader electrons overstates what the hole draws from the slab, most of all where its atom is bonded to the surface. A bond here is a distance within about 0.4 Å of the sum of two covalent radii.", "scale": "The calculation gives only differences, so each functional is made to match one measured line of each element, which no shift depends on: Pt 4f7/2 at 71.07 eV from the Fermi level in platinum (as given by NIST Technical Note 1289).", "known_errors": "Our lab check was on faces of metals, clean and with atoms or small molecules. r²SCAN missed 19 measured shifts of the substrate's own top atoms by 0.07 eV on average, or 20% of their mean size (RPBE by 0.06 eV and PBEsol by 0.06 eV), and by 0.1 at most, and had the right sign in 15 of the 15 of 0.2 eV or more. It missed 34 binding energies by 0.20 eV on average, or 0.05% (RPBE by 0.26 eV and PBEsol by 0.27 eV), and by 0.7 at most. In a change of those from one species or surface to another it missed by 0.29 eV, or 23% of the changes' mean size. That met our own marks. On the molecules by which we chose the PAW files, r²SCAN's shifts differed on average from those of all-electron PySCF, whose whole core relaxes, by 0.03 eV for Pt (2%; 3 molecules; 0.05 eV in the final-state part alone). In tests on Al, Cu or Ru, a line moved by 0.02 eV on average and 0.07 at most with the holes twice as far apart, at the same coverage (6 holes, in PBEsol); by 0.01 eV on average and 0.02 at most with a finer k-mesh (6 holes, in PBEsol); by 0.04 eV on average and 0.14 at most with a cutoff of 600 eV and exact projectors (6 holes, in r²SCAN). At the top of a tall species the holes' distance moved one by 0.11 eV. No thicker slab of a metal was tested. No shift of a surface species from a free molecule was checked against measurements, and such a one also has the error of the face's vacuum level. The lines are for this coverage, and include the field of the species in the other cells. In three PBEsol tests outside metals, a quarter of the coverage moved a line by 0.14 to 0.37 eV, or 14 to 27% of the species' change to the vacuum level. A line also depends on its structure: bonds 0.02 Å shorter moved one molecule's Hf 4f by 0.22 eV.", "doubts_on_the_structure": ["The program warned of the electronic state or energy of the lowest product (unconfirmed nonmagnetic state)."], "substrate": {"about": "Its own lines are of a hole in a supercell of 64 atoms of the bulk crystal, at the slab's calculated lattice. The scales' crystals have lattices of their own, so even a pure metal's line can differ a little from the one that sets its scale.", "binding_energy_eV": {"Pt 4f7/2": {"r²SCAN": 71.06, "RPBE": 71.06, "PBEsol": 71.06}}, "clean_face's_work_function_eV": {"r²SCAN": 5.79, "RPBE": 5.53, "PBEsol": 5.84}, "work_function_with_the_species_in_r²SCAN_eV": 5.73}, "lines": [{"line": "Pt 4f7/2", "atom": "Pt1", "which_is": "surface Pt bonded to 2 H and 9 Pt", "atoms_like_it_with_itself": 1, "bond_lengths_ang": {"H": [1.86, 1.86], "Pt": "2.76 to 2.88"}, "height_over_the_clean_face's_outermost_heavy_atom_ang": 0.1, "binding_energy_eV": {"r²SCAN": 70.99, "RPBE": 70.96, "PBEsol": 70.94}, "shifts": [{"from": "the substrate's own line", "eV": {"r²SCAN": -0.08, "RPBE": -0.1, "PBEsol": -0.12}, "initial-state_part_in_r²SCAN_eV": -0.37, "final-state_part_in_r²SCAN_eV": 0.29}], "in_r²SCAN": {"bader_charge_without_and_with_the_hole_e": [0.0, 0.07], "correction_for_the_hole's_images_already_included_eV": 0.0}}, {"line": "Pt 4f7/2", "atom": "Pt2", "which_is": "surface Pt bonded to H and 9 Pt", "atoms_like_it_with_itself": 4, "bond_lengths_ang": {"H": [1.85], "Pt": "2.73 to 2.88"}, "height_over_the_clean_face's_outermost_heavy_atom_ang": 0.0, "binding_energy_eV": {"r²SCAN": 70.86, "RPBE": 70.83, "PBEsol": 70.82}, "shifts": [{"from": "the substrate's own line", "eV": {"r²SCAN": -0.21, "RPBE": -0.23, "PBEsol": -0.24}, "initial-state_part_in_r²SCAN_eV": -0.41, "final-state_part_in_r²SCAN_eV": 0.2}], "in_r²SCAN": {"bader_charge_without_and_with_the_hole_e": [-0.03, 0.03], "correction_for_the_hole's_images_already_included_eV": 0.0}}], "agreement_of_the_functionals": {"shifts_whose_sign_they_agree_on": 1, "shifts_whose_sign_they_disagree_on": 0, "other_shifts_within_0.1_eV_of_zero_in_one_or_more": 1, "their_mean_span": "0.04 eV, or 29% of the shifts' mean size"}, "clean_face's_top_atoms'_binding_energies_in_r²SCAN_eV": ["Pt bonded to 9 Pt, 0.0 Å deep: 70.72", "Pt bonded to 12 Pt, 2.3 Å deep: 71.01"], "structure": {"about": "In Å, with z along the outward normal. The atoms with lines are numbered, and the rest of the species and the slab's nearest atoms follow.", "cell_ang": [[11.102, 0.0, 0.0], [-5.551, 9.615, 0.0], [0.0, 0.0, 18.0]], "atoms": ["Pt1 0.00 0.00 0.00", "Pt2 1.47 2.48 -0.05", "H 0.05 1.67 0.81", "H 1.47 -0.80 0.81", "Pt 2.83 4.84 -0.09", "Pt 4.22 2.44 -0.09", "Pt -1.37 -2.40 -0.09", "Pt -2.76 0.01 -0.09", "Pt 2.81 3.23 -2.37", "Pt 0.04 4.86 -0.09", "Pt 0.04 3.23 -2.36", "Pt 0.05 -1.56 -2.35", "Pt -1.33 0.83 -2.35", "Pt 1.43 0.83 -2.34", "Pt -1.39 2.45 -0.04", "Pt 1.43 -2.43 -0.04", "Pt 2.88 0.04 -0.05"]}, "run_times": ["the ground state of a slab in VASP, in PBEsol and then RPBE and then r²SCAN (66 atoms): 1,111 s on 16 vCPUs (AMD EPYC).", "a core hole of a slab in VASP, in PBEsol and then RPBE and then r²SCAN, 2 runs (66 atoms): 1,484 to 1,675 s each on 16 vCPUs (Intel Xeon)."]}